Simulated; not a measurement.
{"formula": "CrMnFe2", "space_group": "P4mm", "property": "Bader charges", "method": {"name": "r²SCAN, with Bader's analysis of the density", "program": "our DFT code", "known_error": "In our tests on over 100 crystals, our DFT code's and VASP's mean charges of an element differed by 0.01 e in the median, and by about 0.3 e at most, in perchlorates, where our DFT code's match a calculation with all the electrons."}, "notes": ["A Bader charge is not an oxidation state: in a salt it's usually smaller, and in an alloy it also counts how the atoms share the space.", "Our own script averages the atoms' charges, and gives any maximum of the density on a bond between two like atoms of a non-metal or metalloid to those atoms.", "Electrons between the atoms, as in an electride, count as an atom's unless the density has a maximum there.", "The remaining notes are on the crystal's structure and ground state.", "r²SCAN puts the magnetic metals Cr, Fe and Co too low in energy beside many of their compounds, so one that has been made can seem unstable, most of all where that element is among its competing phases.", "r²SCAN can give a metal moments that are too large, or that the real one lacks, and can choose the wrong order."], "caution": "The crystal's structure or ground state is in some doubt; see the notes after the results.", "structure": {"cell": {"a": 2.927, "c": 5.812}, "sites": [["Cr", "1a", 0, 0, 0], ["Mn", "1b", 0.5, 0.5, 0.2534], ["Fe", "1a", 0, 0, 0.5118], ["Fe", "1b", 0.5, 0.5, 0.7386]], "relaxed_in": "r²SCAN", "starting_structure": "a calculated one from the Alexandria database"}, "values": {"mean_charges_e": {"Cr": 0.33, "Mn": 0.02, "Fe": -0.17}, "mean_basin_volumes_Å3": {"Cr": 12.1, "Mn": 12.6, "Fe": 12.6}}, "ground_state": {"method": "r²SCAN", "program": "our DFT code", "energy_above_hull_meV_per_atom": 76, "magnetic_order": "ferrimagnetic"}, "notes_on_the_results": {"notes": ["The remaining notes are on the crystal's structure and ground state.", "The crystal's relaxation moved far from the starting structure.", "The crystal's relaxation began in space group Cmm2 with 4 atoms in the primitive cell, and ended within 0.03 Å of the higher symmetry of space group P4mm."]}, "run_times": {"this_property": ["Our DFT code, r²SCAN single point with Bader charges (4 atoms, 4,096 k-points, spin-polarised): 3.2 min on 4 vCPUs (Intel Xeon)."]}}